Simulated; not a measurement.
{"formula": "Ge4SeS3", "space_group": "P-1", "property": "a dopant's or impurity's charge states, levels and formation energy", "of": {"defect": "Cr on Ge's site", "site": ["Ge", "2i", 0.1141, 0.2519, 0.1172]}, "series": ["Guests on Ge's site in Ge4SeS3 (P-1)", "Cr on Ge's site in different crystals"], "results": {"r²SCAN+rVV10": {"method": {"name": "r²SCAN+rVV10 supercell at one k-point, searched from several starting structures in PBEsol, corrected for its size, and set against HSE06's band edges, with the energies of the states that are stable or nearly so from a larger supercell of 144 atoms at four k-points", "program": "VASP 6.6.1 for the supercells and the alignment of the band edges, and our DFT code for the host's permittivities, gap in HSE06 and competing phases, with our own scripts for the search, the relaxations and the size correction", "known_error": "As it's run here, against 45 measured levels of 3d metals on a site (19 in Si or Ge), this method was 0.21 eV off on average, or 17% of the gap (101% at worst), and mostly too high, where guessing mid-gap is 24% off. Any that it didn't find in the gap (8) count as at its edge. That missed our pass mark, since it often mistook the change from one guest to another. As it's run here, 30 levels of 3d metals were 0.19 eV from measured ones on average, or 22% of their mean depth, and mostly too high. Any that it didn't find in the gap (1) count as at its edge. The tests of the method as it's run here weren't blind: the calculation, and our rules for which values count, were refined after results on those cases had been seen, though nothing was fitted to them. With earlier builds and no larger supercell, a blind test passed our mark on 28 levels of Ti to Cu, nearly all in tetrahedral semiconductors, whose depths were 0.18 eV from measured ones on average (21% of the mean depth), though both in gaps of over 3.5 eV were 0.8 eV too high. Formation energies were checked only for 8 interstitial 3d metals in Si, and were 0.43 eV (16%) from measured ones on average, and mostly too low.", "formation_energies": "They are VASP's, all raised by 0.03 eV, which is our DFT code's difference from it on single points at a charge of 0, each with its own elements. That is because VASP's PAW files here are lighter."}, "values": {"host_band_gap_in_HSE06_eV": 1.62, "stable_charges": [1, 0, -1], "further_charges_may_be_stable": true, "transition_levels": [{"charges": "+1/0", "above_valence_band_eV": 0.3, "below_conduction_band_eV": 1.32}, {"charges": "0/-1", "above_valence_band_eV": 1.25, "below_conduction_band_eV": 0.37}], "formation_energy_with_fermi_level_at_valence_band_top_eV": {"+1": 1.02, "0": 1.32, "-1": 2.57}, "formation_energy_with_fermi_level_in_mid_gap_eV": 1.32, "growth_for_these_energies": {"favours_the_defect": "most", "chemical_potentials_from_elements_at_0_K_eV": {"Cr": -1.76, "Ge": 0.0}, "in_equilibrium_with": ["the phases into which the crystal would decompose, in its place", "elemental Ge", "solid GeS₂ from the Materials Project", "solid Cr₂S₃ from the Materials Project"]}, "unpaired_electrons": {"+1": 3, "0": 4, "-1": 5}}, "bader_charges": {"method": "Bader's partition of r²SCAN+rVV10's density in our DFT code, on VASP's structures and spins, in units of e. They are usually much smaller than formal charges.", "by_the_cell's_charge": {"+1": {"guest": 1.26, "atom_that_it_replaces": 0.81, "nearest_neighbours": [{"element": "Se", "count": 1, "mean_charge": -0.7, "in_the_perfect_crystal": -0.68}, {"element": "S", "count": 3, "mean_charge": -0.88, "in_the_perfect_crystal": -0.86}]}, "0": {"guest": 1.14, "atom_that_it_replaces": 0.81, "nearest_neighbours": [{"element": "Se", "count": 1, "mean_charge": -0.75, "in_the_perfect_crystal": -0.68}, {"element": "S", "count": 3, "mean_charge": -0.94, "in_the_perfect_crystal": -0.86}]}, "−1": {"guest": 0.98, "atom_that_it_replaces": 0.81, "nearest_neighbours": [{"element": "Ge", "count": 2, "mean_charge": 0.71, "in_the_perfect_crystal": 0.83}, {"element": "Se", "count": 1, "mean_charge": -0.76, "in_the_perfect_crystal": -0.68}, {"element": "S", "count": 3, "mean_charge": -0.95, "in_the_perfect_crystal": -0.86}]}, "−2": {"guest": 1.01, "atom_that_it_replaces": 0.81, "nearest_neighbours": [{"element": "Ge", "count": 2, "mean_charge": 0.49, "in_the_perfect_crystal": 0.83}, {"element": "Se", "count": 1, "mean_charge": -0.76, "in_the_perfect_crystal": -0.68}, {"element": "S", "count": 3, "mean_charge": -0.95, "in_the_perfect_crystal": -0.86}]}}}, "second_code": {"method": "Our DFT code repeated the stable states in r²SCAN+rVV10 as single points on VASP's structures and spins, with its own PAW files and its own energies of the elements. It then searched each for a lower electronic state, with the spin free and the atoms held. The structures, the band edges, any change in a larger supercell and any hydrogen-like estimate are taken from the first calculation, so those aren't checked.", "levels_above_valence_band": {"(+1/0)": {"VASP_eV": 0.3, "dft_eV": 0.32, "difference_as_percent_of_the_gap": 1.0}, "(0/−1)": {"VASP_eV": 1.25, "dft_eV": 1.28, "difference_as_percent_of_the_gap": 1.9}}, "formation_energy_from_the_elements_in_mid_gap": {"VASP_eV": -0.47, "dft_eV": -0.45, "difference_as_percent": 5.9}, "search_by_charge": {"+1": "It found no state more than 0.05 eV lower.", "0": "It found no state more than 0.05 eV lower.", "−1": "It found no state more than 0.05 eV lower.", "−2": "It found no state more than 0.05 eV lower."}}}, "HSE06": {"method": {"name": "HSE06 supercell at one k-point, with the atoms relaxed from where r²SCAN+rVV10 left them after a search in PBEsol, and corrected for its size, with r²SCAN+rVV10's changes of energy in a larger supercell of 144 atoms at four k-points", "program": "Our DFT code, after the semilocal runs in VASP 6.6.1, with our own scripts for the search, the relaxations and the size correction", "known_error": "As it's run here, against 45 measured levels of 3d metals on a site (19 in Si or Ge), this method was 0.18 eV off on average, or 16% of the gap (101% at worst), where guessing mid-gap is 24% off. Any that it didn't find in the gap (7) count as at its edge. That missed our pass mark, since it often mistook the change from one guest to another. As it's run here, 30 levels of 3d metals were 0.18 eV from measured ones on average, or 21% of their mean depth. Any that it didn't find in the gap (5) count as at its edge. The tests of the method as it's run here weren't blind: the calculation, and our rules for which values count, were refined after results on those cases had been seen, though nothing was fitted to them."}, "values": {"host_band_gap_eV": 1.64, "stable_charges": [1, 0, -1, -2], "transition_levels": [{"charges": "+1/0", "above_valence_band_eV": 0.04, "below_conduction_band_eV": 1.6}, {"charges": "0/-1", "above_valence_band_eV": 1.46, "below_conduction_band_eV": 0.18}, {"charges": "-1/-2", "above_valence_band_eV": 1.5, "below_conduction_band_eV": 0.14}], "capture_of_a_carrier": {"check_of_the_relaxation_energy": {"method": "r²SCAN+rVV10 in VASP, on its own structures, corrected for each cell's size", "in_the_first_supercell_at_one_k_point_eV": 0.28, "in_144_atoms_with_four_k_points_eV": 0.25}, "charge_before": -1, "captures": "hole", "zero_phonon_line_eV": 1.46, "relaxation_energy_eV": 0.3, "mean_phonon_energy_meV": 25, "huang_rhys_factor": 12.2, "classical_barrier_to_nonradiative_capture_eV": 1.11, "emission_peak_if_radiative_eV": 1.16, "emission_width_at_300_K_eV": 0.31}}}, "DD-RSH-CAM": {"method": {"name": "DD-RSH-CAM supercell at one k-point, with the atoms relaxed from where r²SCAN+rVV10 left them after a search in PBEsol, and corrected for its size, with r²SCAN+rVV10's changes of energy in a larger supercell of 144 atoms at four k-points", "program": "Our DFT code, after the semilocal runs in VASP 6.6.1, with our own scripts for the search, the relaxations and the size correction", "known_error": "As it's run here, against 42 measured levels of 3d metals on a site (19 in Si or Ge), this method was 0.23 eV off on average, or 19% of the gap (89% at worst), where guessing mid-gap is 24% off. Any that it didn't find in the gap (7) count as at its edge. That missed our pass mark, since it often mistook the change from one guest to another. It gave no value for 3 more. As it's run here, 27 levels of 3d metals were 0.44 eV from measured ones on average, or 51% of their mean depth. We count that as a miss. Any that it didn't find in the gap (7) count as at its edge. It gave no value for 3 more, which may be the harder ones. The tests of the method as it's run here weren't blind: the calculation, and our rules for which values count, were refined after results on those cases had been seen, though nothing was fitted to them."}, "values": {"host_band_gap_eV": 1.57, "stable_charges": null, "transition_levels": [{"charges": "0/-2", "above_valence_band_eV": null, "below_conduction_band_eV": null}]}}}, "formation_energy_from_the_elements_in_mid_gap": {"about": "The guest comes from its element at 0 K, and any atom that it replaces returns to its own, so no compound limits their chemical potentials. The Fermi level is in the middle of HSE06's gap, and each method has its own lowest charge there. The elements have r²SCAN's structures and magnetic orders in each method, but for weak moments and moves worth under 0.05 eV, and any change that r²SCAN found in a larger supercell is added in each. Unless it's noted otherwise, the r²SCAN and rev-vdW-DF2 values are VASP's, shifted by our DFT code's difference from it on single points in r²SCAN. The HSE06 value comes from the same code and supercells as its levels, with no dispersion forces. The rev-vdW-DF2 value comes from single points in VASP on r²SCAN's structures and spins, at each charge within 0.5 eV of the lowest in r²SCAN. HSE06's and rev-vdW-DF2's formation energies haven't been checked against measurements. HSE06's value rests on elemental Cr, and a hybrid is poorly suited to a magnetic metal.", "r²SCAN+rVV10": {"program": "VASP, shifted towards our DFT code", "charge": 0, "energy_eV": -0.45}, "HSE06": {"program": "our DFT code", "charge": 0, "energy_eV": -0.92, "by_charge_with_fermi_level_at_valence_band_top_eV": {"+1": -0.96, "0": -0.92, "−1": 0.54, "−2": 2.04}}, "rev-vdW-DF2": {"program": "VASP, shifted towards our DFT code", "charge": 0, "energy_eV": 0.44}, "agreement": {"on_the_sign": "they disagree", "spread_eV": 1.36, "spread_as_percent_of_the_mean_size": 225}}, "explaining_quantities": {"about": "These are for the first supercell, and the charges that came out stable, except those whose energy is only an estimate. Each functional relaxes from the last one's structure, and stops once it's predicted to gain under 8 meV more (16 in r²SCAN, after its first step), so distances may be a few hundredths of an Å off its own minimum, or still the last one's. One k-point can split bonds that should be equal, by as much as 6% for a soft centre in a narrow gap, and so a splitting of that size doesn't show a real distortion. A guest's move off its site may be false too. Orbitals are Kohn–Sham ones at the supercell's one k-point, which misses the band edges, and count from that functional's own valence-band top with no correction for the cell's charge, so they aren't transition levels. The nearest atoms needn't all be bonded.", "host_band_edges_on_r²SCAN+rVV10's_structure_with_the_mean_potentials_aligned": {"r²SCAN+rVV10": {"valence_band_top_eV": 0.0, "conduction_band_bottom_eV": 1.24}, "HSE06": {"valence_band_top_eV": -0.19, "conduction_band_bottom_eV": 1.43}}, "host_static_permittivity_in_r²SCAN_principal_values": [16.8, 17.2, 20.9], "r²SCAN+rVV10": {"moments_and_shares": "within VASP's atomic spheres", "nearest_atoms_of_the_replaced_atom_Å": {"S": [2.44, 2.44], "Se": [2.57]}, "by_charge": {"+1": {"nearest_atoms_Å": {"S": [2.36, 2.37, 2.48], "Se": [2.58]}, "guest_off_its_site_Å": 0.72, "largest_move_of_a_host_atom_Å": 0.7, "the_cell's_moment_μB": 3, "moment_on_the_guest_μB": 2.92, "highest_filled_orbital": {"eV": -0.24, "percent_on_the_guest": 1}, "lowest_empty_orbital": {"eV": 0.32, "percent_on_the_guest": 56}}, "0": {"nearest_atoms_Å": {"S": [2.4, 2.41, 2.51], "Se": [2.57]}, "guest_off_its_site_Å": 0.7, "largest_move_of_a_host_atom_Å": 0.58, "the_cell's_moment_μB": 4, "moment_on_the_guest_μB": 3.33, "highest_filled_orbital": {"eV": 0.12, "percent_on_the_guest": 56}, "lowest_empty_orbital": {"eV": 1.08, "percent_on_the_guest": 56}}, "-1": {"nearest_atoms_Å": {"S": [2.48, 2.51, 2.54], "Se": [2.74], "Ge": [2.94, 3.0]}, "guest_off_its_site_Å": 0.77, "largest_move_of_a_host_atom_Å": 0.59, "the_cell's_moment_μB": 5, "moment_on_the_guest_μB": 3.58, "highest_filled_orbital": {"eV": 0.89, "percent_on_the_guest": 50}, "lowest_empty_orbital": {"eV": 1.31, "percent_on_the_guest": 2}}, "-2": {"is_settled": false, "nearest_atoms_Å": {"S": [2.46, 2.46, 2.47], "Se": [2.67], "Ge": [2.71, 2.73]}, "guest_off_its_site_Å": 0.86, "largest_move_of_a_host_atom_Å": 0.71, "the_cell's_moment_μB": 4, "moment_on_the_guest_μB": 3.27, "highest_filled_orbital": {"eV": 0.72, "percent_on_the_guest": 31}, "lowest_empty_orbital": {"eV": 1.3, "percent_on_the_guest": 38}}}}, "HSE06": {"moments_and_shares": "Hirshfeld's and Voronoi's, in our DFT code", "nearest_atoms_of_the_replaced_atom_Å": {"S": [2.43, 2.44], "Se": [2.56]}, "by_charge": {"+1": {"nearest_atoms_Å": {"S": [2.37, 2.38, 2.47], "Se": [2.58]}, "guest_off_its_site_Å": 0.72, "largest_move_of_a_host_atom_Å": 0.7, "the_cell's_moment_μB": 3, "moment_on_the_guest_μB": 3.24, "highest_filled_orbital": {"eV": -0.25, "percent_on_the_guest": 0}, "lowest_empty_orbital": {"eV": 0.75, "percent_on_the_guest": 46}}, "0": {"nearest_atoms_Å": {"S": [2.42, 2.43, 2.52], "Se": [2.58]}, "guest_off_its_site_Å": 0.69, "largest_move_of_a_host_atom_Å": 0.54, "the_cell's_moment_μB": 4, "moment_on_the_guest_μB": 3.73, "highest_filled_orbital": {"eV": -0.16, "percent_on_the_guest": 6}, "lowest_empty_orbital": {"eV": 1.68, "percent_on_the_guest": 12}}, "-1": {"nearest_atoms_Å": {"S": [2.5, 2.52, 2.54], "Se": [2.73], "Ge": [3.0, 3.05]}, "guest_off_its_site_Å": 0.76, "largest_move_of_a_host_atom_Å": 0.58, "the_cell's_moment_μB": 5, "moment_on_the_guest_μB": 4.14, "highest_filled_orbital": {"eV": 0.96, "percent_on_the_guest": 39}, "lowest_empty_orbital": {"eV": 1.72, "percent_on_the_guest": 2}}, "-2": {"nearest_atoms_Å": {"S": [2.46, 2.49, 2.51], "Se": [2.69], "Ge": [2.74, 2.76]}, "guest_off_its_site_Å": 0.86, "largest_move_of_a_host_atom_Å": 0.68, "the_cell's_moment_μB": 4, "moment_on_the_guest_μB": 3.69, "highest_filled_orbital": {"eV": 0.75, "percent_on_the_guest": 7}, "lowest_empty_orbital": {"eV": 1.75, "percent_on_the_guest": 2}}}}, "DD-RSH-CAM": {"moments_and_shares": "Hirshfeld's and Voronoi's, in our DFT code", "nearest_atoms_of_the_replaced_atom_Å": {"S": [2.44, 2.44], "Se": [2.57]}, "by_charge": {"0": {"is_settled": false, "nearest_atoms_Å": {"S": [2.46, 2.46, 2.54], "Se": [2.63]}, "guest_off_its_site_Å": 0.67, "largest_move_of_a_host_atom_Å": 0.49, "the_cell's_moment_μB": 4, "moment_on_the_guest_μB": 3.8, "highest_filled_orbital": {"eV": -0.19, "percent_on_the_guest": 1}, "lowest_empty_orbital": {"eV": 1.67, "percent_on_the_guest": 3}}, "-2": {"is_settled": false, "nearest_atoms_Å": {"S": [2.5, 2.5, 2.52], "Se": [2.7], "Ge": [2.83, 2.84]}, "guest_off_its_site_Å": 0.82, "largest_move_of_a_host_atom_Å": 0.61, "the_cell's_moment_μB": 4, "moment_on_the_guest_μB": 3.75, "highest_filled_orbital": {"eV": 0.79, "percent_on_the_guest": 9}, "lowest_empty_orbital": {"eV": 1.71, "percent_on_the_guest": 1}}}}}, "structure": {"host": {"relaxed_in": "r²SCAN+rVV10", "relaxed_by": "our DFT code", "cell": {"a": 5.773, "b": 5.773, "c": 11.269, "alpha": 101.96, "beta": 101.63, "gamma": 101.46}, "sites": [["Ge", "2i", 0.1141, 0.2519, 0.1172], ["Ge", "2i", 0.2436, 0.6238, 0.6297], ["Ge", "2i", 0.2426, 0.8629, 0.371], ["Ge", "2i", 0.3783, 0.2491, 0.8775], ["Se", "2i", 0.299, 0.2985, 0.3499], ["S", "2i", 0.1939, 0.2135, 0.657], ["S", "2i", 0.2077, 0.6946, 0.1495], ["S", "2i", 0.2966, 0.8087, 0.8512]], "starting_structure": "an ordered model of a disordered alloy, made by putting other elements into a structure from the Materials Project or the Crystallography Open Database and relaxing it with the learned potential PET-OMat"}, "defect_in_r²SCAN+rVV10": {"supercell_vectors_Å": [[2.353, -11.303, 0.0], [-11.546, -0.059, -0.001], [-3.515, 2.827, -10.665]], "the_16_nearest_atoms_from_the_guest_by_charge_Å": {"+1": [["S", -2.11, -0.67, 0.81], ["S", 0.2, 2.23, 0.79], ["S", -1.01, 0.85, -2.1], ["Se", 0.77, -0.57, 2.4], ["Ge", 0.27, -2.38, -1.79], ["Ge", 2.38, 0.3, -1.82], ["Ge", 2.61, 2.58, 0.58], ["Ge", -1.97, -3.11, 0.59], ["Ge", -1.05, 3.32, -1.78], ["Ge", -3.46, 0.4, -1.84], ["S", 1.5, -3.55, 0.88], ["S", 3.81, -0.72, 0.89], ["S", 2.59, -2.04, -2.25], ["Ge", -2.37, -0.27, 3.23], ["Ge", -0.22, 2.46, 3.23], ["Ge", -3.16, 2.56, 0.66]], "0": [["S", -2.12, -0.88, 0.68], ["S", 0.39, 2.28, 0.68], ["S", -0.9, 0.75, -2.22], ["Se", 0.81, -0.61, 2.36], ["Ge", 0.35, -2.52, -2.0], ["Ge", 2.53, 0.23, -2.01], ["Ge", 2.74, 2.53, 0.44], ["Ge", -1.89, -3.22, 0.43], ["Ge", -2.31, -0.42, 3.06], ["Ge", -3.0, 2.43, 0.5], ["Ge", -0.07, 2.42, 3.07], ["Ge", -0.94, 3.23, -2.0], ["Ge", -3.34, 0.31, -2.05], ["S", 1.57, -3.6, 0.72], ["S", 3.87, -0.79, 0.73], ["S", 2.71, -2.14, -2.43]], "-1": [["S", -0.99, 0.87, -2.1], ["S", -2.21, -0.75, 0.93], ["S", 0.26, 2.35, 0.93], ["Se", 0.78, -0.6, 2.56], ["Ge", 0.24, -2.38, -1.71], ["Ge", 2.42, 0.37, -1.73], ["Ge", -1.97, -3.08, 0.67], ["Ge", 2.6, 2.6, 0.68], ["Ge", -1.03, 3.33, -1.81], ["S", 2.6, -2.01, -2.17], ["Ge", -3.43, 0.44, -1.88], ["S", 1.49, -3.53, 0.96], ["S", 3.8, -0.7, 0.98], ["Ge", -3.08, 2.5, 0.72], ["Ge", -2.39, -0.33, 3.28], ["Ge", -0.15, 2.48, 3.29]], "-2, not settled": [["S", -2.13, -0.82, 0.92], ["S", -1.01, 0.85, -2.07], ["S", 0.32, 2.27, 0.93], ["Se", 0.84, -0.65, 2.45], ["Ge", 0.39, -2.22, -1.51], ["Ge", 2.26, 0.16, -1.52], ["Ge", -1.9, -3.18, 0.62], ["Ge", 2.69, 2.53, 0.66], ["Ge", -3.0, 2.41, 0.73], ["Ge", -1.06, 3.36, -1.87], ["Ge", -3.47, 0.4, -1.92], ["Ge", -2.3, -0.42, 3.29], ["S", 2.74, -2.14, -2.07], ["Ge", -0.08, 2.38, 3.29], ["S", 3.89, -0.79, 0.96], ["S", 1.6, -3.64, 0.95]]}}}, "notes": {"on all the methods": ["Charges from +4 to −2 were calculated, in a supercell of 64 atoms whose images lie 11.5 Å apart. There, at one mean-value k-point, away from Γ, VASP relaxed 190 defect structures with PBEsol, and then, with r²SCAN+rVV10, the best at each charge that the defect held. A relaxation stops, often at its first step in the second functional, once it is predicted to gain under 4 meV more in the first or 8 meV in the second (16 after its first step), and that gain is counted. One that runs out of steps may have up to 50 meV left. The size correction (after Kumagai and Oba) uses a static permittivity of 17 to 21 by axis. Of the structures in PBEsol, 48 began from random distortions on the reported site, at charges of +1, 0, −1 and −2, and two of these came to no usable end. Where PBEsol left other forms near the best there, the lowest few were relaxed in r²SCAN+rVV10 too. Last, four in PBEsol began from the best structure of a nearby charge. That stage found no clearly lower state that is counted. Each of three sites of Ge had its own search through the charges. The numbers here are for the site Ge1, on which the defect costs least in r²SCAN+rVV10, to within 0.05 eV, at a charge of 0. Of the four sites that Ge has, only three were calculated.", "The levels on the other sites are only for information, and are from r²SCAN+rVV10's energies in the first supercell, counted from HSE06's valence-band top. On Ge3 it costs 0.40 eV more in mid-gap, and has (+1/0) at 0.39 eV; (0/−1) at 1.24 eV. On Ge4 it costs as much in mid-gap, and has (+1/0) at 0.29 eV; (0/−1) at 1.30 eV; (−1/−2) at 1.47 eV, though not all of that is settled.", "Only the nearest neighbours are listed, so longer bonds may be left out.", "An element's sites are numbered in the order in which the structure lists them.", "Every value leaves out spin–orbit coupling, which in r²SCAN+rVV10 hardly changes the host's gap.", "The host was relaxed with its symmetry kept. On a coarser k-mesh that both codes took, VASP's gap with the supercell's PAW files differs from our DFT code's in HSE06 by +0.005 eV (+0.3%), and in DD-RSH-CAM by +0.045 eV (+2.9%). The conduction-band bottom is set by our DFT code's gap, so depths below it from VASP's cells would change by as much against VASP's own.", "DD-RSH-CAM's share of exact exchange comes from the electronic permittivity in r²SCAN, and wasn't made self-consistent. Fitted to the screening in the random-phase approximation on r²SCAN's bands, its inverse range is 1.26 Å⁻¹.", "The search can still miss a lower structure. In 91 settled defects of a random sample, twelve further random starting structures at each charge that they held lowered the least energy at some Fermi level by over 0.1 eV in 11, in r²SCAN's first supercell. The median of those falls was 0.4 eV (17% of the gap), and the largest 1.9 eV. Counting unstable charges too, 27 of 424 states fell by over 0.1 eV. This record's values include no such further random structures.", "To scale any error here, 0.1 eV is 6.2% of this crystal's gap in HSE06. The tests and other runs of ours that the methods' notes cite mostly used earlier builds of the programs."], "on r²SCAN+rVV10": ["Aligned by the mean electrostatic potential, HSE06's valence-band top lies 0.19 eV below r²SCAN+rVV10's, and its conduction-band bottom 0.19 eV above r²SCAN+rVV10's, whose gap is 1.24 eV with the supercell's settings. Unless it is said below, a deep level stays put while those edges move, so its depth changes by that edge's shift.", "With r²SCAN+rVV10, VASP also relaxed the states that are stable or nearly so in a larger supercell, of 144 atoms whose images lie 15.3 Å apart, and corrected them likewise. That changed their energies by 0.00 eV at +1, 0.00 eV at 0, −0.03 eV at −1 and −0.05 eV at −2. In that cell they and the perfect crystal were last relaxed with four k-points in place of one, which by itself changed their energies by up to 0.04 eV. The results include those changes, while the structures and the relaxation that follows a capture are the first cell's. Any other charge takes the change of the nearest one that was repeated. Counting from the valence-band top, the first cell alone gave (+1/0) at 0.30 eV; (0/−1) at 1.28 eV; (−1/−2) at 1.43 eV. Not all of that is settled.", "It isn't clear whether one of its orbitals shifts with a band edge from r²SCAN to HSE06, which leaves its level (−1/−2) unsettled.", "At a charge of +1, with three unpaired electrons and 87% of the atoms' spin on one Cr, it has 3 S at 2.36 to 2.48 Å and 1 Se at 2.58 Å, where Ge had 2 S at 2.44 Å and 1 Se at 2.56 Å, and lies 0.7 Å off the site, and one Se atom has moved 0.7 Å towards the defect's site. At a charge of 0, with four unpaired electrons and 92% of the atoms' spin on one Cr, it has 3 S at 2.40 to 2.51 Å and 1 Se at 2.57 Å, where Ge had 2 S at 2.44 Å and 1 Se at 2.56 Å, and lies 0.7 Å off the site. At a charge of −1, with five unpaired electrons and 87% of the atoms' spin on one Cr, it has 3 S at 2.48 to 2.54 Å, 1 Se at 2.74 Å and 2 Ge at 2.94 to 3.00 Å, where Ge had 2 S at 2.44 Å and 1 Se at 2.56 Å, and lies 0.8 Å off the site. At a charge of −2, with four unpaired electrons and 92% of the atoms' spin on one Cr, it has 3 S at 2.46 Å, 1 Se at 2.67 Å and 2 Ge at 2.72 Å, where Ge had 2 S at 2.44 Å and 1 Se at 2.56 Å, and lies 0.9 Å off the site, and one Se atom has moved 0.7 Å towards the defect's site.", "These energies put the crystal 27 meV per atom above its competing phases of other formulas, which is within the functional's error, so it is taken as level with them, which narrows the chemical potentials' range or fixes them.", "The atoms then move, by 3.1 amu^½ Å in mass-weighted distance, and give 0.28 eV to phonons, so the emission peaks at 0.97 eV. Of that relaxation, 0.06 eV is the correction for the cell's size, mostly for the ions' polarisation beyond it. The motion and its forces are only those within the cell. By the forces that set off that motion, the phonons' mean energy is 24 meV, and so the Huang–Rhys factor is 12. That makes the band 0.19 eV wide at half its height in the cold, and 0.29 eV at 300 K. The two states' parabolas cross 0.84 eV up, which is the classical barrier to capture without light. Any error in HSE06's gap passes into these energies. Stiff modes rule the phonons' mean energy, so the Huang–Rhys factor is a lower bound. This isn't the light of a transition within Cr's own d or f shells, which wasn't calculated. In our tests of an earlier version of this method in GaN, emission peaks were 0.15 to 0.9 eV too low, or 4 to 26% of its gap.", "Where Cr has a partly filled d or f shell, its levels are less sure, since r²SCAN misplaces such a shell.", "The energy at a charge of −2 turns on whether one of its orbitals shifts with a band edge from r²SCAN to HSE06, so neither that nor its levels are settled. Whether a charge more negative than −1 is stable isn't known, since that turns on an energy that this method can't give.", "These numbers aren't settled, and are only for information. With the Fermi level at the valence-band top, the formation energy came out at 3.97 eV at a charge of −2. Counted from the valence-band top, the runs put the level (−1/−2) at 1.41 eV.", "No formation energy is given at a charge of +4 or +2, where the spin that lay lowest in PBEsol had some of its charge in a band, so that the one that was kept may be an excited state.", "The chemical potentials rest on energies at 0 K in r²SCAN+rVV10, by our DFT code, of the elements, the host and any competing phases, each relaxed within its symmetry and searched for lower magnetic states in small cells. Those phases were picked from lists of known and predicted crystals by earlier calculations and learned potentials' estimates, so one may have been missed. Unmeasured cells that seem to be only the host with a little of the guest weren't counted."], "on HSE06": ["Our DFT code then relaxed the perfect cell and eight of the defect's structures in HSE06, on the same lattice but without dispersion forces. The perfect cell's atoms moved by up to 0.02 Å, which gained 0.02 eV, and the defect's structures were given the same moves beforehand. The valence-band top and the gap of 1.64 eV are HSE06's by our DFT code for the crystal's own cell, whose atoms were relaxed likewise, but on a k-mesh and with its symmetry kept. That widened the gap by 0.02 eV.", "At each structure's end our DFT code searched for a lower electronic state, with the net spin free. The atoms were held in that search, so it can miss a state that is lower only once they have moved. At a charge of +2 it found a state 2.05 eV lower, with a net moment of 2.0 μB, which isn't counted, since a carrier is in a band or a wide orbital there, which gains too much by exchange with itself in so small a cell.", "With r²SCAN+rVV10, VASP also relaxed the states that are stable or nearly so in a larger supercell, of 144 atoms whose images lie 15.3 Å apart, and corrected them likewise. That changed their energies by 0.00 eV at +1, 0.00 eV at 0, −0.03 eV at −1 and −0.05 eV at −2. In that cell they and the perfect crystal were last relaxed with four k-points in place of one, which by itself changed their energies by up to 0.04 eV. HSE06 wasn't run in that cell, and its energies at those charges are given the same changes. Any other charge takes the change of the nearest one that was repeated.", "As the Fermi level rises through the gap, the defect's charge goes from +1 to 0, then −1, then −2. (+1/0) lies 0.04 eV above the valence-band top and 1.60 eV below the conduction-band bottom. (0/−1) lies 1.46 eV above the valence-band top and 0.18 eV below the conduction-band bottom. (−1/−2) lies 1.50 eV above the valence-band top and 0.14 eV below the conduction-band bottom.", "Not all of that study's levels are settled.", "At a charge of +1, with three unpaired electrons and 89% of the atoms' spin on one Cr, it has 3 S at 2.37 to 2.47 Å and 1 Se at 2.58 Å, where Ge had 2 S at 2.43 Å and 1 Se at 2.55 Å, and lies 0.7 Å off the site. At a charge of 0, with four unpaired electrons and 93% of the atoms' spin on one Cr, it has 3 S at 2.42 to 2.52 Å and 1 Se at 2.58 Å, where Ge had 2 S at 2.43 Å and 1 Se at 2.55 Å, and lies 0.7 Å off the site. At a charge of −1, with five unpaired electrons and 83% of the atoms' spin on one Cr, it has 3 S at 2.50 to 2.54 Å, 1 Se at 2.73 Å and 1 Ge at 3.00 Å, where Ge had 2 S at 2.43 Å and 1 Se at 2.55 Å, and lies 0.8 Å off the site. At a charge of −2, with four unpaired electrons and 91% of the atoms' spin on one Cr, it has 3 S at 2.46 to 2.51 Å, 1 Se at 2.69 Å and 2 Ge at 2.75 Å, where Ge had 2 S at 2.43 Å and 1 Se at 2.55 Å, and lies 0.9 Å off the site.", "In HSE06 some of the charge is in a band at a charge of +4, so that state is left out.", "The defect's own relaxation in HSE06 gained 0.07 eV at +2, 0.02 eV at +1, 0.02 eV at 0, 0.02 eV at −1 and 0.04 eV at −2.", "At a charge of −1 the defect can capture a hole from the valence-band top, which frees 1.46 eV. The atoms then move, by 3.3 amu^½ Å in mass-weighted distance, and give 0.30 eV to phonons, so the emission peaks at 1.16 eV. Of that relaxation, 0.06 eV is the correction for the cell's size, mostly for the ions' polarisation beyond it. The motion and its forces are only those within the cell. By the forces that set off that motion, the phonons' mean energy is 25 meV, and so the Huang–Rhys factor is 12. That makes the band 0.20 eV wide at half its height in the cold, and 0.31 eV at 300 K. The two states' parabolas cross 1.1 eV up, which is the classical barrier to capture without light. Any error in HSE06's gap passes into these energies. Stiff modes rule the phonons' mean energy, so the Huang–Rhys factor is a lower bound. This isn't the light of a transition within Cr's own d or f shells, which wasn't calculated. This hybrid's light, as it's calculated here, wasn't checked against measurement.", "Where Cr has a partly filled d or f shell, its levels are less sure, since its starting structures and spins come from semilocal functionals, and a hybrid too can misplace such a shell. That near the conduction-band bottom, and at so high a charge, (−1/−2) may not lie in the gap at all, given the error of the correction for the cell's size.", "The charge −1 is stable by only 0.02 eV, which is within this method's error, so it may not be stable at all. The level (+1/0) lies so near the valence-band top that the charge +1 may not be stable."], "on DD-RSH-CAM": ["Our DFT code then relaxed the perfect cell and eight of the defect's structures in DD-RSH-CAM, on the same lattice but without dispersion forces. The perfect cell's atoms moved by up to 0.01 Å, which gained 0.01 eV, and the defect's structures were given the same moves beforehand. The valence-band top and the gap of 1.57 eV are DD-RSH-CAM's by our DFT code for the crystal's own cell, whose atoms were relaxed likewise, but on a k-mesh and with its symmetry kept. That widened the gap by 0.01 eV. DD-RSH-CAM's share of exact exchange falls from 100% at short range to 9% at long range, which is the inverse of the crystal's electronic permittivity, and is half way between at 0.4 Å.", "A carrier is widely spread in the hybrid. Such an electron's level is less sure, and for interstitial 3d metals in Si has come out too shallow. The levels beside a charge of −2 aren't settled.", "At each structure's end our DFT code searched for a lower electronic state, with the net spin free. The atoms were held in that search, so it can miss a state that is lower only once they have moved. For the states that count it found none more than 0.03 eV lower.", "With r²SCAN+rVV10, VASP also relaxed the states that are stable or nearly so in a larger supercell, of 144 atoms whose images lie 15.3 Å apart, and corrected them likewise. That changed their energies by 0.00 eV at +1, 0.00 eV at 0, −0.03 eV at −1 and −0.05 eV at −2. In that cell they and the perfect crystal were last relaxed with four k-points in place of one, which by itself changed their energies by up to 0.04 eV. DD-RSH-CAM wasn't run in that cell, and its energies at those charges are given the same changes. Any other charge takes the change of the nearest one that was repeated.", "As the Fermi level rises through the gap, the defect's charge seems to go from 0 to −2. (0/−2) isn't settled, and came out 1.51 eV above the valence-band top and 0.06 eV below the conduction-band bottom. It takes more than one electron at once, but there the charge −1 lies 0.01 eV higher, so near that a negative U isn't shown. No positive state was found to be stable in the gap (though the crossing (+1/0) lies only 0.20 eV inside the valence band).", "That puts (+1/0) 1.32 eV, (0/−1) 0.37 eV and (−1/−2) 0.21 eV below HSE06's conduction-band bottom. Not all of that study's levels are settled.", "At a charge of 0, with four unpaired electrons and 94% of the atoms' spin on one Cr, it has 3 S at 2.46 to 2.54 Å and 1 Se at 2.63 Å, where Ge had 2 S at 2.43 Å and 1 Se at 2.56 Å, and lies 0.7 Å off the site. At a charge of −2, with four unpaired electrons and 93% of the atoms' spin on one Cr, it has 3 S at 2.51 Å, 1 Se at 2.70 Å and 2 Ge at 2.84 Å, where Ge had 2 S at 2.43 Å and 1 Se at 2.56 Å, and lies 0.8 Å off the site.", "In DD-RSH-CAM some of the charge is in a band at a charge of +4 and +2, so those are left out.", "The defect's own relaxation in DD-RSH-CAM gained 0.02 eV at +1, 0.05 eV at 0, 0.07 eV at −1 and 0.09 eV at −2. At a charge of −2 a carrier has a wide orbital, which in so small a cell gains up to 0.15 eV too much by exchange with itself, so it may be bound that much less.", "Where Cr has a partly filled d or f shell, its levels are less sure, since its starting structures and spins come from semilocal functionals, and a hybrid too can misplace such a shell. That near the conduction-band bottom, and at so high a charge, (0/−2) may not lie in the gap at all, given the error of the correction for the cell's size."]}, "run_times": ["HSE06 single point, with a search for lower states, in our DFT code, 2 runs (64 atoms): 266 to 741 s each on 8 vCPUs (AMD EPYC, Intel Xeon).", "HSE06 relaxation, with a search for lower states, in our DFT code, 9 runs (64 atoms): 458 to 2,275 s each on 8 vCPUs (AMD EPYC, Intel Xeon).", "HSE06 band edges of the host in our DFT code, 2 runs (16 atoms): 74 to 84 s each on 16 vCPUs (Intel Xeon).", "HSE06 relaxation of the host's own cell in our DFT code (16 atoms): 64 s on 8 vCPUs (Intel Xeon).", "DD-RSH-CAM single point, with a search for lower states, in our DFT code (64 atoms): 1,151 s on 8 vCPUs (Intel Xeon).", "DD-RSH-CAM relaxation, with a search for lower states, in our DFT code, 9 runs (64 atoms): 534 to 6,073 s each on 8 vCPUs (AMD EPYC, Intel Xeon).", "DD-RSH-CAM band edges of the host in our DFT code, 2 runs (16 atoms): 119 to 123 s each on 16 vCPUs (Intel Xeon).", "DD-RSH-CAM relaxation of the host's own cell in our DFT code (16 atoms): 215 s on 8 vCPUs (Intel Xeon).", "HSE06 single point of a reference in our DFT code, 2 runs (2 atoms): 22 to 29 s each on 8 vCPUs (AMD EPYC).", "r²SCAN+rVV10 single point, with a search for lower states, in our DFT code, 5 runs (64 atoms): 55 to 272 s each on 8 vCPUs (AMD EPYC, Intel Xeon).", "r²SCAN+rVV10 single point of a reference in our DFT code, 2 runs (2 atoms): 4 to 6 s each on 8 vCPUs (AMD EPYC)."]}